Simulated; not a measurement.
{"formula": "Cu4Au3Zn2", "space_group": "P-1", "property": "orbital make-up of the electronic states", "method": {"name": "r²SCAN, with Löwdin's projections of the states", "program": "our DFT code", "known_error": "In our tests on 61 crystals, our DFT code and VASP agreed within 0.05 eV on a centre and 1 point on a share nine times in ten, but another choice of orbitals often changes a share by 10 to 60% of itself, and typically moves a centre by 0.1 eV, or by 0.3 for an early metal's d and 0.7 for a metal's p."}, "notes": ["Our DFT code projects the states on free atoms' orbitals, made orthogonal by Löwdin's method, and our own script averages over energy, so counts and shares are approximate.", "A shell's centre is the mean energy of the middle 80% of its filled states, over all its element's atoms, and its marks are the means around their 10% and 90% points. Its count includes its share of the bonds, so a formally empty shell has one too.", "In our tests against measurement (in arXiv:1505.05245 and arXiv:2007.11150), r²SCAN put the d states of Zn and Cd 1.6 to 3.2 eV too high.", "Energies are from the Fermi level, and states are counted down to −12 eV, or −17 for Zn 3d. A shell may have gaps between its marks, so its centre is a mean and needn't be a level. Weight in a distant band can pull a mark far out, and the centre too.", "Densities of states are of both spins, and are converged to about 5%, except beside narrow peaks and in dips. Those at the Fermi level are averaged over about 0.1 eV, so beside a steep edge they take in its tail.", "These states are calculated without spin–orbit coupling, which would split Au 5d."], "caution": "Some of these results are doubtful; see the notes after them.", "values": {"filled_shells": {"Cu 3d": {"electrons_per_atom": 9.8, "centre_eV": -2.77, "lower_mark_eV": -4.4, "upper_mark_eV": -1.9}, "Au 5d": {"electrons_per_atom": 9.8, "centre_eV": -5.13, "lower_mark_eV": -6.8, "upper_mark_eV": -2.8}, "Zn 3d": {"electrons_per_atom": 10.0, "centre_eV": -7.78, "lower_mark_eV": -8.1, "upper_mark_eV": -6.7}}, "states_at_the_fermi_level_per_eV_per_atom": 0.27, "mean_states_per_eV_per_atom_in_ranges_from_the_fermi_level": {"−1.5 to 0 eV": 0.32, "−0.3 to 0 eV": 0.29, "0 to 0.3 eV": 0.27, "0 to 1.5 eV": 0.25}, "shares_at_the_fermi_level_percent": {"Cu 3d": 15, "Au 5d": 9, "Zn 3d": 1, "the rest": 76}, "states_at_the_fermi_level_per_eV_per_atom_of_its_element": {"Cu 3d": 0.093, "Au 5d": 0.07, "Zn 3d": 0.007}}, "structure": {"cell": {"a": 4.612, "b": 4.695, "c": 7.132, "alpha": 71.22, "beta": 73.76, "gamma": 60.97}, "sites": [["Cu", "2i", 0.1136, 0.7809, 0.6663], ["Cu", "2i", 0.3227, 0.3476, 1.0006], ["Au", "1a", 0, 0, 0], ["Au", "2i", 0.4566, 0.1284, 0.668], ["Zn", "2i", 0.2246, 0.5396, 0.3253]], "relaxed_in": "r²SCAN", "starting_structure": "a calculated one from the Alexandria database"}, "ground_state": {"method": "r²SCAN", "program": "our DFT code", "energy_above_hull_meV_per_atom": 17, "magnetic_order": "none"}, "notes_on_the_results": {"notes": ["Within 1.5 eV of the Fermi level the density of states, per eV and atom and averaged over about 0.1 eV, is highest (0.41) at the lower end of that range. Within 1.5 eV of the Fermi level it is lowest (0.23) at the upper end of that range.", "The rest of the states lies in shells that aren't named, such as most elements' outer s, or in no orbital, as between the atoms. At the Fermi level it is so large that the named shells are a poor description. Most metals' empty p shells aren't projected on, so their neighbours' counts and shares take in part of that weight."]}, "run_times": {"this_property": ["Our DFT code, r²SCAN single point with density of states (9 atoms, 486 k-points, 2,720-point k-mesh for the density of states): 79 s on 16 vCPUs (AMD EPYC)."]}}